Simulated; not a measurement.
{"formula": "Cu2P2O7", "space_group": "C2/c", "property": "dielectric response", "method": {"name": "r²SCAN finite displacements for the vibrations and the Born charges, by forces and Berry phases, and HSE06 perturbation theory for the electronic permittivity, at 0 K, in its magnetic order", "program": "dft", "known_error": "In our tests of this method on magnetic insulators in which HSE06 gave a value, most of them with a U, the electronic permittivity was typically 5% from the measured one (12 crystals, whose mean errors reached 10%), and the static one typically 7% (15, many measured at room temperature, whose mean errors reached 21%)."}, "notes": ["Perturbation theory here doesn't take r²SCAN with spin, so the electronic permittivity is HSE06's, on the same structure.", "The indices and the reflectance, at normal incidence, hold well below the gap and above the vibrations, and the polarisability is by Clausius and Mossotti's relation. A single permittivity is a mean over directions, and the single index and the reflectance follow from the mean electronic permittivity. The principal indices are listed lowest first, and the birefringence is their spread.", "Tensors have x along a and y in the plane of a and b, and a Born tensor is that of the atom at its site's listed position, with a row for each direction of the field. An element's sites are numbered in the structure's order.", "The listed frequencies are harmonic, at Γ and transverse, with each degenerate set given once. Stability away from Γ wasn't calculated.", "The remaining notes are on the crystal's structure and ground state.", "r²SCAN can choose the wrong magnetic order, or give one to a crystal that really has none."], "caution": "The crystal's structure or ground state is in some doubt; see the notes after the results.", "structure": {"cell": {"a": 7.034, "b": 8.111, "c": 9.225, "beta": 110.72}, "sites": [["Cu", "8f", 0.0244, 0.1867, 0.4915], ["P", "8f", 0.1925, 0.4887, 0.7067], ["O", "4e", 0, 0.5599, 0.25], ["O", "8f", 0.1277, 0.0009, 0.137], ["O", "8f", 0.164, 0.3509, 0.121], ["O", "8f", 0.2229, 0.3432, 0.6134]], "relaxed_in": "r²SCAN", "starting_structure": "a measured one from the Crystallography Open Database"}, "values": {"static_permittivity": 6.95, "electronic_permittivity": 3.06, "ionic_permittivity": 3.9, "refractive_index": 1.75, "principal_refractive_indices": [1.649, 1.786, 1.806], "birefringence": 0.157, "reflectance_below_the_gap": 0.074, "electronic_polarisability_Å3_per_formula_unit": 12.0, "static_permittivity_tensor": [[6.58, 0, -1.2], [0, 6.26, 0], [-1.2, 0, 8.02]], "electronic_permittivity_tensor": [[2.83, 0, 0.2], [0, 3.26, 0], [0.2, 0, 3.08]], "born_charges_e": [{"site": "Cu", "mean": 2.17, "tensor": [[1.8, 0.06, 0.27], [0.05, 2.67, -0.04], [0.34, -0.01, 2.03]]}, {"site": "P", "mean": 4.05, "tensor": [[3.82, 0.15, 0.34], [-0.25, 3.99, 0.02], [-0.08, 0.11, 4.36]]}, {"site": "O1", "mean": -1.95, "tensor": [[-3.54, 0, 0.66], [0, -1.07, 0], [0.67, 0, -1.25]]}, {"site": "O2", "mean": -1.8, "tensor": [[-1.36, 0.09, -0.81], [0.12, -1.58, -0.09], [-0.74, -0.09, -2.46]]}, {"site": "O3", "mean": -1.69, "tensor": [[-1.1, -0.22, -0.2], [-0.16, -2.37, -0.8], [-0.07, -0.83, -1.6]]}, {"site": "O4", "mean": -1.75, "tensor": [[-1.39, 0.06, 0.07], [0.19, -2.17, -0.8], [0.21, -0.92, -1.71]]}], "infrared_active_frequencies_cm-1": [89, 102, 107, 159, 165, 206, 211, 263, 276, 315, 341, 350, 378, 389, 411, 418, 476, 507, 509, 536, 602, 615, 721, 922, 975, 1022, 1060, 1061, 1159, 1164], "permittivity_that_each_adds": [0.02, 0.91, 0.0, 0.15, 0.28, 0.37, 0.0, 0.01, 0.04, 0.45, 0.01, 0.0, 0.03, 0.03, 0.03, 0.18, 0.0, 0.01, 0.06, 0.38, 0.11, 0.0, 0.01, 0.2, 0.0, 0.28, 0.05, 0.07, 0.19, 0.02], "other_optical_frequencies_cm-1": [73, 109, 111, 123, 133, 139, 157, 195, 211, 219, 265, 295, 297, 323, 341, 351, 378, 412, 416, 473, 526, 533, 554, 580, 602, 715, 953, 1017, 1064, 1068, 1127, 1144, 1190], "highest_polar_longitudinal_frequency_cm-1": 1276}, "ground_state": {"method": "r²SCAN", "program": "dft", "energy_above_hull_meV_per_atom": 0, "magnetic_order": "antiferromagnetic"}, "notes_on_the_results": {"notes": ["Of the 3.90 that the ions add to the mean permittivity, 0.91 comes from the vibration at 102 cm⁻¹ (kinetic energy 61% O and 30% Cu), 0.45 from that at 315 cm⁻¹ (50% O and 42% Cu) and 0.38 from that at 536 cm⁻¹ (65% O and 32% P). The polar vibrations' mean frequency, weighted by what each adds and taken over inverse squares, is 178 cm⁻¹.", "The lowest optical vibration's kinetic energy is 57% O and 33% Cu, and the highest one's 62% O and 38% P.", "The structure's symmetry forbids piezoelectricity.", "For comparison, the crystal was relaxed again and calculated wholly in PBEsol, with a U of 7 eV on Cu. Its volume there is 0.7% larger. Its gap on the k-mesh is then 2.14 eV. That gives a mean electronic permittivity of 3.71 and a static one of 7.80, with the lowest vibration at 83 cm⁻¹. That relaxation, and any run in PBEsol with phonons or Berry phases, count in this record's times, but not in its values.", "The remaining notes are on the crystal's structure and ground state.", "Without a U, the gap in r²SCAN of a compound with moments on an open d shell can be several times too narrow."]}, "run_times": {"this_property": ["r²SCAN finite-difference Γ-point phonons with their ground state (44 atoms, 30 k-points, spin-polarised): 8.8 min on 16 vCPUs (AMD EPYC).", "r²SCAN single point with Berry-phase polarisation, 34 runs (44 atoms, 4×4×4 k-mesh, spin-polarised): 17 s to 1.8 min each on 16 vCPUs, summing to 33 min.", "HSE06 single point (44 atoms, 12 k-points, spin-polarised): 55 s on 16 vCPUs (AMD EPYC).", "HSE06 DFPT permittivity and Born charges with their ground state (44 atoms, 12 k-points, further k-points of its own for the field's response, spin-polarised): 19 min on 32 vCPUs (Intel Xeon).", "PBEsol+U single point, 3 runs (44 atoms, spin-polarised): from 11 s (24 k-points) to 31 s (80 k-points) on 16 vCPUs (AMD EPYC), summing to 57 s.", "PBEsol+U search for the lowest filling of the orbitals (44 atoms, 6 k-points, spin-polarised, light settings): 69 s on 4 vCPUs (AMD EPYC).", "PBEsol+U relaxation (44 atoms, 24 k-points, spin-polarised, 8 steps): 33 s on 16 vCPUs (AMD EPYC).", "PBEsol+U single point with band energies, 2 runs (44 atoms, 80 k-points, spin-polarised): 56 s (bands at 61 k-points) and 71 s (bands at 74 k-points) on 16 vCPUs (AMD EPYC).", "PBEsol+U DFPT Γ-point phonons, permittivity and Born charges with their ground state (44 atoms, 30 k-points, further k-points of its own for the field's response, spin-polarised): 10 min on 16 vCPUs (Intel Xeon).", "Together these used 25 vCPU-hours."]}}